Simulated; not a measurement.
{"formula": "Sc3RuGa2", "space_group": "P4/mmm", "property": "surface energy and work function", "of": {"face": "(1 0 1)", "termination": "ScGa, with ScRu at 1.05 Å beneath it as cut"}, "method": {"name": "r²SCAN on a slab", "program": "dft", "known_error": "In our r²SCAN tests, work functions were 0.2 eV too low on average and up to 0.7 (37 faces of 16 crystals), and five elements' mean surface energies within 21% of measurement; compounds' are untested."}, "notes": ["The surface stress is rough: in our test on one face of a metal, it went from 0.8 to 1.9 N/m with the mesh and the thickness.", "The cut breaks 23.4 Sc–Ga (2.88 to 2.91 Å), 11.7 Sc–Ru (2.78 Å), 11.7 Sc–Sc (3.00 to 3.30 Å) and 5.8 Ga–Ga (3.30 Å) bonds per nm², for the two new faces together.", "The slab is bare and stoichiometric. A learned potential (PET-OMat) chose its cut and starting positions, from which r²SCAN relaxed it. A reconstruction may have been missed, and no other thickness was tried."], "values": {"surface_energy_J_per_m2": 1.77, "work_function_eV": 3.43, "tensile_surface_stress_averaged_over_directions_N_per_m": 1.8, "outer_atoms_move_out_from_slab_middle_A": {"Ga": -0.1, "Sc": 0.07}}, "structure": {"cell": {"a": 3.304, "c": 9.819}, "sites": [["Sc", "1a", 0, 0, 0], ["Sc", "2g", 0, 0, 0.3474], ["Ru", "1d", 0.5, 0.5, 0.5], ["Ga", "2h", 0.5, 0.5, 0.1765]], "relaxed_in": "r²SCAN", "starting_structure": "a calculated one from the Open Quantum Materials Database", "slab": {"atoms": 30, "thickness_A": 15.7, "surface_cell": {"a": 3.3, "b": 10.36, "gamma": 90.0}}}, "ground_state": {"method": "r²SCAN", "program": "dft", "energy_above_hull_meV_per_atom": 0, "magnetic_order": "none"}, "run_times": {"this_property": ["The learned potential PET-OMat, first guess at the structure, which DFT may not use (6 atoms): 24 s on 4 vCPUs (Intel Xeon).", "The learned potential PET-OMat, screening and relaxations of candidate slabs, 3 runs (at most 112 atoms): from 25 s (1 face) to 2.3 min (14 faces) on 16 vCPUs (Intel Xeon), summing to 3.4 min.", "r²SCAN relaxation in a fixed cell, 4 runs (cell with vacuum): from 18 s (12 atoms, 121 k-points, 4 steps) to 59 s (30 atoms, 44 k-points, 5 steps) on 16 vCPUs, summing to 2.6 min.", "r²SCAN single point, 4 runs: from 18 s (6 atoms, 2,023 k-points) to 2.0 min (6 atoms, 2,142 k-points) on 4 vCPUs (Intel Xeon), summing to 4.6 min.", "r²SCAN single point, 4 runs: from 16 s (12 atoms, 1,020 k-points) to 2.1 min (60 atoms, 51 k-points, cell with vacuum) on 16 vCPUs, summing to 4.2 min.", "Together these used 3.1 vCPU-hours.", "These runs were for 4 cuts of its faces together."]}}